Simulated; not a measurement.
{"material": "amorphous Zr₆₆Si₃₄", "nominal_atomic_percent": {"Si": 34.0, "Zr": 66.0}, "how_its_cells_were_made": "The learned potential PET-MAD-S 1.6 cooled 6 melts of about 100 atoms (starting temperature 2400 to 2800 K) at 27 to 31 K/ps, with its pressure corrected to DFT's, to 45% of their starting temperature, and then to 300 K in a few ps. VASP, in r²SCAN at one k-point, without spin, then relaxed each glass's atoms and volume at 0 K. So fast a quench leaves more disorder than a real glass has, and the composition may really crystallise or unmix.", "cell": "Number 2 of 6. One cell's values scatter about the glass's.", "atoms_in_the_cell": {"Si": 34, "Zr": 66}, "structure": {"method": "A learned potential's quench, relaxed in r²SCAN by VASP.", "cubic_cell_side_angstrom": 12.585, "positions_angstrom": {"Si": [[11.43, 9.21, 10.55], [8.49, 6.35, 11.57], [0.06, 5.7, 7.84], [1.81, 7.09, 4.16], [8.8, 11.33, 0.19], [11.05, 0.15, 0.06], [3.95, 0.3, 2.84], [6.04, 1.28, 12.4], [1.01, 5.84, 0.62], [11.01, 4.2, 8.92], [7.69, 12.07, 8.94], [8.33, 6.73, 6.96], [5.82, 8.47, 9.83], [7.34, 2.96, 9.61], [4.33, 0.83, 6.9], [9.86, 4.09, 3.59], [7.92, 10.85, 3.85], [0.73, 4.76, 5.31], [0.45, 10.31, 5.67], [10.88, 8.08, 2.27], [7.23, 7.0, 3.03], [4.95, 9.89, 0.64], [4.67, 4.7, 5.37], [12.38, 11.96, 3.78], [12.29, 0.27, 8.87], [3.62, 11.64, 9.96], [2.42, 2.03, 3.35], [1.74, 10.24, 0.62], [3.48, 8.55, 8.25], [2.46, 4.02, 8.55], [1.81, 1.35, 11.77], [7.5, 0.62, 4.23], [11.63, 4.48, 0.14], [9.84, 8.58, 6.55]], "Zr": [[10.53, 9.97, 4.32], [7.7, 2.61, 2.15], [11.39, 10.22, 7.98], [2.71, 4.69, 3.31], [6.11, 7.43, 0.03], [8.94, 5.51, 1.49], [9.84, 12.46, 2.67], [5.19, 2.19, 4.38], [11.36, 10.13, 0.58], [6.53, 4.13, 12.04], [3.06, 9.14, 5.64], [6.38, 10.98, 11.16], [5.69, 4.9, 2.34], [3.67, 3.2, 10.86], [3.76, 12.26, 12.56], [9.75, 1.53, 8.53], [7.0, 5.98, 9.49], [3.3, 10.44, 2.82], [5.1, 3.69, 7.92], [2.36, 1.29, 8.98], [11.04, 7.05, 12.34], [4.23, 2.51, 1.32], [2.26, 12.41, 5.04], [3.04, 7.77, 1.62], [10.34, 6.92, 9.04], [6.46, 12.1, 1.86], [10.71, 2.48, 1.49], [9.54, 4.05, 11.03], [9.48, 2.07, 5.36], [0.81, 11.39, 10.92], [1.24, 3.21, 1.03], [5.5, 1.0, 9.75], [8.47, 9.16, 1.75], [7.33, 8.75, 5.41], [9.65, 6.96, 4.31], [4.61, 7.03, 4.15], [6.98, 1.37, 6.98], [12.14, 5.62, 2.91], [3.62, 5.39, 0.08], [5.55, 7.06, 7.16], [3.46, 9.24, 11.02], [1.9, 10.94, 7.94], [2.6, 2.85, 6.02], [8.77, 11.56, 6.43], [2.66, 6.1, 6.74], [11.97, 2.09, 10.98], [8.59, 1.24, 11.71], [0.64, 9.31, 3.03], [5.44, 11.49, 5.01], [10.74, 4.88, 6.08], [7.41, 4.85, 4.91], [8.0, 9.23, 8.46], [5.85, 9.27, 2.96], [0.89, 8.07, 8.9], [8.55, 4.18, 7.68], [0.08, 2.83, 7.46], [0.93, 0.17, 1.54], [3.89, 6.25, 9.76], [8.73, 8.92, 11.2], [12.4, 7.61, 5.94], [12.45, 2.42, 4.08], [5.3, 10.75, 8.02], [10.08, 11.63, 10.29], [11.77, 0.12, 6.25], [1.04, 8.09, 11.82], [0.69, 5.05, 10.45]]}}, "density": {"method": "The volume that VASP's r²SCAN gave after the learned potential's quench.", "known_error": "Against 31 measured amorphous metals it was 3% high on average, and its root-mean-square error in a change was 9%.", "g_per_cm3": 5.81}, "resistivity": {"method": "Calculated by the Kubo–Greenwood formula, in r²SCAN without spin, by our plane-wave PAW DFT code, at 500 eV on a shifted 3×3×3 mesh. The formula's delta function is broadened to a half-width of 0.1 eV at 1/e of its height. The conductivity is averaged over the axes. The structure is VASP's relaxed one, with no thermal motion, so the temperature enters only by the Fermi function. Spin–orbit coupling, localisation beyond the cell, and a real sample's impurities, voids and surfaces are left out.", "known_error": "It narrowly missed our bar on 93 measured amorphous metals with under 40% of Mn, Fe and Co. It was about 10% low on average, and the root-mean-square error of the logarithm was 26% (32% among films), against 53% for one constant. By a split made afterwards, the 71 that are based on transition metals give 21% against 28%, with 83% of clearly different pairs in the right order, where our bar is 85%. All ten that measure over 300 µΩ cm came out at 0.4 to 0.7 of that. Only one of the 93 held nitrogen, and none was a boride or phosphide of an early transition metal.", "at_300_k_microohm_cm": 192.0, "at_other_broadenings_microohm_cm": {"0.05 eV": 204.0, "0.2 eV": 188.0, "0.4 eV": 183.0}, "notes_on_the_results": {"cautions": ["Among the checked alloys that were calculated at 100 to 200 µΩ cm, one constant did as well as this method (22%), so a small difference from another such alloy may not be real."]}}, "density_of_states": {"method": "Our sums over the same levels, in r²SCAN without spin, by our plane-wave PAW DFT code, each broadened by exp(−x²/s²) with s = 0.15 eV, and counting both spins.", "known_error": "It wasn't checked against measurements. A measured Sommerfeld coefficient is larger than the bare one, by the electrons' coupling to vibrations and spins.", "at_the_fermi_level_per_ev_and_atom": 0.75}, "run_times": ["r²SCAN ground state and Kubo–Greenwood sums in our DFT code (100 atoms): 200 s on 16 vCPUs (AMD EPYC)."]}